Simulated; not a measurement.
{"material": "amorphous SiO₂/largely crystalline HfO₂ with an oxide layer of 50% Ca and 50% Na", "family": "dipole layers between amorphous silica and largely crystalline hafnia", "design": {"dopant": "Na", "codopant": "Ca", "share": 50}, "added_cations_1e14_per_cm2": {"Ca": 3.63, "Na": 3.63}, "method": "Learned potentials made this structure. NEP89 quenched the two films, and PET-MAD relaxed them, and then, with every mass set to 25 u, melted the middle of the stack at 5000 K, held it at 3200 K for 4.5 ps, cooled it to 1400 K in 9 ps and then to 100 K, and relaxed it. r²SCAN at 500 eV (PAW, Γ point, dipole correction) then relaxed it for up to 12 steps, towards 0.12 eV/Å. Atoms tagged 0 stayed where the potentials put them, and those tagged 2 moved as one body. The undoped stacks' and crystalline oxides' values were calculated beforehand in the DFT code, with the same PAW files. A threshold shift is the vacuum step of a blank, which is the same stack with a layer of HfO₂, less this stack's.", "check_against_measurements": "This method missed its check: for six elements, differences between mean shifts were 0.32 V off, where 0.25 was allowed and predicting no change gives 0.44. That supports a large change's direction, and not its size. The other quantities are unchecked. No measured shift was compared for Ca. No measured shift was compared for Na.", "limits": "There is no silicon channel, gate metal or fixed charge, and the layer was put at the interface by hand. The potentials have no explicit long-range electrostatics. PET-MAD's energies favour large dipoles more than r²SCAN's do, so it probably exaggerates differences between layers. The slab's free faces can set its gap. The melt's height is fixed by an assumed volume for each oxide, which the added thickness mostly repeats.", "note": "This is one small glass. Its step scatters from glass to glass by 0.6 to 1.2 V, depending on the layer, so only the mean of many is a prediction. A state's shares are as the DFT code divides it among the atoms, and another division would give other shares.", "zero_of_the_shifts": "The blank only adds HfO₂ to HfO₂, which should shift nothing, yet its vacuum step lies 0.26 ± 0.05 V from that of the stack with no layer, for an unknown cause. So the zero of these shifts is unsure by about that much, and those from the blank were mostly more negative than the measured ones.", "threshold_shift_of_all_cells_V": {"mean": -1.185, "standard_error": 0.087, "cells": 128, "mean_from_the_stack_with_no_layer": -0.92}, "r2SCAN": {"vacuum_step_hafnia_less_silica_eV": -0.144, "slab_gap_eV": 4.367, "highest_filled_state_shares": {"O": 0.96, "Si": 0.0, "Hf": 0.04, "Ca": 0.0, "Na": 0.0}, "lowest_empty_state_shares": {"O": 0.53, "Si": 0.03, "Hf": 0.41, "Ca": 0.02, "Na": 0.01}, "threshold_shift_V": -1.752, "largest_force_left_eV_per_angstrom": 0.044, "dopants": {"Ca": {"effective_coordination_number": 5.96, "oxygen_bond_angstrom": 2.427, "share_of_its_oxygens_on_Si": 0.39, "share_of_its_oxygens_on_Hf": 0.78}, "Na": {"effective_coordination_number": 4.74, "oxygen_bond_angstrom": 2.354, "share_of_its_oxygens_on_Si": 0.68, "share_of_its_oxygens_on_Hf": 0.53}}, "Si_O_Si_bridges": 38, "oxygens_on_one_Si": 20, "O_O_bonds": 0}, "structure_from_the_learned_potentials": {"cell_angstrom": [10.5, 10.5, 28.0], "elements": "O O O O Si Si O Si Si Si Si O O Si O O O O Si O O O Si O O O Si Si O Si Si Si Si O O O O Si O O O Si O Si O O O O Si O O O O O O Si Si O Si O O O O O Si O O O O Si O O Hf O O O O O O O O O O O O O O Hf O Hf O Hf O O Hf O O O O O Hf Hf O Hf O O O O O Hf O Hf Hf Hf O Hf O Hf O Hf O O O O O O Hf Hf Hf O Hf O O O Hf Hf Hf O O O O Hf Hf O Ca O Ca Na Ca Na Ca Na O Na O O O O", "tags": "11100110101111110100100100100100010101110111101110000011010011101010010111211112112221122211221212112121222222211222121212121112221211212112111211111111111111", "positions_angstrom": [[1.224, 4.848, 11.022], [2.798, 3.776, 16.273], [0.916, 6.318, 13.105], [1.158, 9.436, 7.086], [10.282, 9.322, 7.893], [7.189, 7.792, 11.792], [0.5, 3.796, 14.093], [3.871, 9.848, 6.401], [1.192, 4.324, 9.497], [7.702, 5.45, 6.352], [3.82, 0.215, 9.259], [4.124, 6.862, 10.814], [3.554, 9.846, 12.459], [9.945, 6.06, 17.595], [1.824, 0.663, 16.483], [9.175, 5.151, 11.982], [6.388, 6.367, 6.153], [1.11, 1.536, 11.973], [8.786, 3.986, 8.745], [4.925, 8.612, 6.231], [10.219, 4.689, 8.914], [4.45, 1.598, 8.722], [5.206, 7.167, 6.914], [0.689, 9.267, 12.057], [5.641, 7.363, 8.479], [8.546, 9.056, 5.313], [5.034, 10.105, 11.822], [4.771, 2.083, 7.209], [7.656, 3.997, 5.618], [0.156, 5.794, 11.803], [1.164, 9.407, 5.475], [3.706, 4.853, 7.809], [9.131, 0.048, 5.716], [4.852, 5.024, 9.013], [3.899, 6.18, 6.873], [8.149, 3.592, 10.189], [9.299, 10.493, 7.345], [8.508, 9.557, 15.506], [8.966, 2.642, 12.624], [7.25, 6.877, 13.089], [9.624, 7.906, 7.432], [9.816, 2.723, 14.076], [6.158, 8.987, 12.137], [8.147, 3.872, 11.845], [4.902, 10.011, 10.205], [0.422, 7.996, 5.067], [2.459, 0.493, 10.048], [6.72, 6.741, 10.582], [5.247, 6.463, 9.792], [3.931, 3.467, 6.977], [6.352, 2.299, 7.077], [4.395, 0.877, 6.166], [0.125, 0.099, 5.009], [2.744, 9.601, 5.216], [0.082, 1.266, 14.559], [2.117, 1.914, 10.783], [9.46, 7.758, 5.796], [4.496, 5.34, 18.288], [7.792, 2.586, 6.423], [8.871, 6.288, 5.576], [0.004, 7.066, 10.752], [8.647, 2.95, 15.141], [8.545, 8.597, 11.261], [8.246, 1.367, 5.434], [0.277, 0.788, 16.209], [8.867, 2.793, 7.634], [1.394, 2.739, 9.571], [2.251, 5.004, 8.508], [7.91, 5.144, 7.958], [10.183, 8.659, 10.988], [3.472, 9.816, 7.989], [10.334, 9.331, 9.495], [1.853, 0.236, 13.299], [3.944, 4.547, 13.501], [1.457, 9.47, 22.988], [4.674, 9.594, 16.186], [3.049, 9.166, 19.399], [9.073, 6.005, 16.197], [5.583, 2.609, 14.873], [6.7, 5.972, 22.991], [0.368, 9.858, 19.084], [3.187, 1.624, 13.917], [1.772, 7.72, 21.171], [9.515, 9.475, 22.938], [9.511, 5.979, 22.946], [9.94, 9.861, 16.29], [0.546, 4.888, 17.849], [5.552, 0.722, 22.56], [4.302, 4.229, 20.978], [8.144, 5.975, 21.469], [7.755, 9.848, 18.906], [4.234, 7.287, 18.826], [4.302, 0.722, 20.973], [7.028, 4.224, 21.175], [4.676, 2.632, 12.973], [7.026, 0.723, 21.175], [8.143, 2.217, 19.408], [4.258, 5.982, 22.936], [5.986, 7.737, 18.032], [3.466, 2.605, 11.343], [5.556, 4.224, 22.563], [6.348, 9.784, 17.312], [7.026, 7.724, 21.178], [2.222, 4.688, 14.602], [1.775, 0.722, 21.171], [9.554, 0.724, 20.985], [9.514, 2.473, 22.94], [6.701, 9.474, 22.991], [1.772, 4.226, 21.165], [2.89, 9.471, 21.455], [4.259, 9.475, 22.928], [9.247, 0.597, 18.9], [3.366, 8.164, 15.48], [0.309, 0.722, 22.566], [9.553, 4.226, 20.986], [5.552, 7.723, 22.564], [2.134, 6.43, 15.395], [0.31, 4.222, 22.567], [7.647, 8.435, 16.335], [0.307, 7.721, 22.569], [2.922, 7.796, 17.426], [1.456, 5.968, 22.989], [2.424, 6.232, 19.404], [1.457, 2.476, 22.982], [6.089, 5.81, 15.497], [0.21, 7.469, 17.49], [7.011, 2.491, 16.175], [2.892, 5.973, 21.458], [8.142, 9.474, 21.467], [4.259, 2.474, 22.927], [2.58, 4.484, 18.158], [6.7, 2.473, 22.987], [7.539, 0.355, 15.881], [5.694, 0.993, 12.327], [8.144, 2.473, 21.466], [1.332, 8.169, 18.96], [2.891, 2.475, 21.453], [4.316, 7.317, 13.915], [6.994, 4.113, 17.378], [9.554, 7.72, 20.985], [3.007, 2.835, 19.121], [5.641, 5.846, 13.672], [7.206, 6.186, 17.07], [4.301, 7.722, 20.975], [3.844, 1.502, 16.1], [5.812, 1.37, 17.501], [2.691, 7.672, 12.214], [8.524, 6.972, 9.206], [0.052, 7.566, 14.884], [7.975, 0.267, 12.653], [5.624, 3.295, 19.092], [9.353, 3.75, 18.652], [6.632, 4.076, 12.452], [2.251, 0.72, 18.75], [9.994, 1.682, 17.328], [8.896, 9.174, 14.038], [8.674, 6.018, 18.661], [1.903, 9.062, 14.519]]}, "structure_after_r2SCAN": {"cell_angstrom": [10.5, 10.5, 28.0], "elements": "O O O O Si Si O Si Si Si Si O O Si O O O O Si O O O Si O O O Si Si O Si Si Si Si O O O O Si O O O Si O Si O O O O Si O O O O O O Si Si O Si O O O O O Si O O O O Si O O Hf O O O O O O O O O O O O O O Hf O Hf O Hf O O Hf O O O O O Hf Hf O Hf O O O O O Hf O Hf Hf Hf O Hf O Hf O Hf O O O O O O Hf Hf Hf O Hf O O O Hf Hf Hf O O O O Hf Hf O Ca O Ca Na Ca Na Ca Na O Na O O O O", "tags": "11100110101111110100100100100100010101110111101110000011010011101010010111211112112221122211221212112121222222211222121212121112221211212112111211111111111111", "positions_angstrom": [[1.234, 4.786, 11.014], [2.781, 3.634, 16.233], [0.903, 6.236, 13.094], [1.158, 9.436, 7.086], [10.282, 9.322, 7.893], [7.196, 7.711, 11.785], [0.473, 3.684, 14.086], [3.871, 9.848, 6.401], [1.203, 4.279, 9.484], [7.702, 5.45, 6.352], [3.834, 0.208, 9.26], [4.149, 6.82, 10.818], [3.55, 9.773, 12.426], [9.901, 5.895, 17.485], [1.78, 0.486, 16.411], [9.18, 5.082, 11.959], [6.388, 6.367, 6.153], [1.118, 1.458, 11.971], [8.786, 3.986, 8.745], [4.925, 8.612, 6.231], [10.231, 4.66, 8.905], [4.45, 1.598, 8.722], [5.206, 7.167, 6.914], [0.683, 9.202, 12.048], [5.641, 7.363, 8.479], [8.546, 9.056, 5.313], [5.034, 10.03, 11.808], [4.771, 2.083, 7.209], [7.656, 3.997, 5.618], [0.155, 5.726, 11.787], [1.164, 9.407, 5.475], [3.706, 4.853, 7.809], [9.131, 0.048, 5.716], [4.866, 5.009, 8.991], [3.899, 6.18, 6.873], [8.147, 3.552, 10.173], [9.299, 10.493, 7.345], [8.44, 9.416, 15.44], [8.955, 2.562, 12.605], [7.238, 6.78, 13.065], [9.624, 7.906, 7.432], [9.787, 2.614, 14.072], [6.155, 8.902, 12.096], [8.151, 3.805, 11.834], [4.925, 9.997, 10.186], [0.422, 7.996, 5.067], [2.462, 0.446, 10.039], [6.742, 6.667, 10.556], [5.265, 6.435, 9.782], [3.931, 3.467, 6.977], [6.352, 2.299, 7.077], [4.395, 0.877, 6.166], [0.125, 0.099, 5.009], [2.744, 9.601, 5.216], [0.04, 1.144, 14.529], [2.115, 1.859, 10.781], [9.46, 7.758, 5.796], [4.42, 5.175, 18.284], [7.792, 2.586, 6.423], [8.871, 6.288, 5.576], [0.019, 7.002, 10.734], [8.616, 2.816, 15.135], [8.546, 8.505, 11.224], [8.246, 1.367, 5.434], [0.224, 0.61, 16.165], [8.867, 2.793, 7.634], [1.416, 2.697, 9.556], [2.251, 5.004, 8.508], [7.91, 5.144, 7.958], [10.185, 8.591, 10.977], [3.472, 9.816, 7.989], [10.328, 9.292, 9.494], [1.845, 0.148, 13.302], [3.935, 4.451, 13.485], [1.341, 9.295, 22.976], [4.626, 9.488, 16.16], [2.938, 8.986, 19.384], [9.021, 5.878, 16.096], [5.568, 2.495, 14.868], [6.583, 5.797, 22.979], [0.261, 9.672, 19.05], [3.177, 1.539, 13.911], [1.655, 7.545, 21.159], [9.398, 9.3, 22.926], [9.395, 5.804, 22.934], [9.915, 9.668, 16.166], [0.483, 4.71, 17.749], [5.436, 0.547, 22.548], [4.186, 4.054, 20.966], [8.028, 5.801, 21.457], [7.667, 9.688, 18.889], [4.157, 7.125, 18.817], [4.185, 0.548, 20.961], [6.911, 4.049, 21.163], [4.668, 2.535, 12.982], [6.91, 0.549, 21.163], [8.05, 2.063, 19.379], [4.141, 5.807, 22.924], [5.901, 7.583, 17.979], [3.465, 2.541, 11.34], [5.44, 4.049, 22.551], [6.3, 9.639, 17.282], [6.91, 7.549, 21.166], [2.209, 4.559, 14.581], [1.659, 0.547, 21.159], [9.438, 0.549, 20.973], [9.397, 2.299, 22.928], [6.584, 9.299, 22.979], [1.656, 4.051, 21.153], [2.773, 9.297, 21.443], [4.142, 9.3, 22.916], [9.154, 0.44, 18.897], [3.349, 8.042, 15.466], [0.193, 0.547, 22.554], [9.437, 4.051, 20.974], [5.435, 7.548, 22.552], [2.135, 6.294, 15.364], [0.194, 4.048, 22.555], [7.593, 8.29, 16.28], [0.191, 7.546, 22.557], [2.891, 7.656, 17.398], [1.34, 5.794, 22.977], [2.332, 6.068, 19.371], [1.34, 2.301, 22.97], [6.05, 5.666, 15.454], [0.196, 7.293, 17.399], [6.98, 2.368, 16.179], [2.776, 5.799, 21.446], [8.026, 9.299, 21.455], [4.143, 2.3, 22.915], [2.518, 4.324, 18.119], [6.584, 2.298, 22.975], [7.513, 0.216, 15.88], [5.698, 0.905, 12.337], [8.028, 2.298, 21.454], [1.242, 7.991, 18.938], [2.775, 2.3, 21.441], [4.315, 7.232, 13.891], [6.941, 3.992, 17.365], [9.438, 7.546, 20.973], [2.901, 2.667, 19.068], [5.622, 5.751, 13.632], [7.164, 6.071, 17.021], [4.185, 7.547, 20.963], [3.804, 1.393, 16.113], [5.783, 1.233, 17.482], [2.687, 7.592, 12.228], [8.53, 6.988, 9.199], [0.036, 7.464, 14.881], [7.955, 0.219, 12.623], [5.574, 3.146, 19.078], [9.305, 3.62, 18.688], [6.639, 4.002, 12.43], [2.147, 0.547, 18.727], [9.947, 1.472, 17.306], [8.783, 9.064, 13.954], [8.646, 5.88, 18.566], [1.915, 8.927, 14.461]]}, "run_times": ["melt and quench of 2 cells with the learned potential PET-MAD, 64 runs (158 atoms): 2,185 to 5,118 s each on 4 vCPUs (AMD EPYC, Intel Xeon).", "r²SCAN relaxation, 128 runs (158 atoms): 114 to 1,376 s each on 16 vCPUs (AMD EPYC, Intel Xeon).", "HSE06 single point, 4 runs (158 atoms): 381 to 628 s each on 16 vCPUs (AMD EPYC)."]}